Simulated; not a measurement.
{"formula": "YPtCrO6", "space_group": "P-31c", "property": "magnetocrystalline anisotropy and orbital moments", "method": {"name": "r²SCAN with spin–orbit coupling, by second variation with a local stand-in for r²SCAN's exchange–correlation kernel in the spins' response", "program": "dft", "known_error": "On 20 ferromagnetic metals in our tests, given their measured structures and orders, it had the measured easy direction for 15 and the anisotropy constant within a factor of two for 10, but another order can reverse its sign."}, "notes": ["The finest k-mesh has 1,960 points, with 123 empty bands and a smearing of 0.1 eV.", "The remaining notes are on the crystal's structure and ground state.", "Without a U, r²SCAN can turn an insulating oxide or halide with moments into a metal.", "r²SCAN can give a metal moments that are too large, or that the real one lacks, and can choose the wrong order."], "caution": "The crystal's structure or ground state is in some doubt; see the notes after the results.", "values": {"anisotropy_constant_MJ_per_m3": null}, "structure": {"cell": {"a": 5.076, "c": 9.611}, "sites": [["Y", "2b", 0, 0, 0], ["Pt", "2c", "1/3", "2/3", 0.25], ["Cr", "2d", "2/3", "1/3", 0.25], ["O", "12i", 0.015, 0.3718, 0.6405]], "relaxed_in": "r²SCAN", "starting_structure": "a calculated one from the Open Quantum Materials Database"}, "ground_state": {"method": "r²SCAN", "program": "dft", "energy_above_hull_meV_per_atom": 146, "magnetic_order": "ferromagnetic"}, "notes_on_the_results": {"notes": ["None of the figures below is given as a value, since it is an oxide or a halide that comes out as a metal, which is often false and then spoils the anisotropy.", "Spin–orbit coupling is added to the collinear state by second variation. In r²SCAN the spin moments within atomic spheres are Pt −0.15, Cr 1.41, O −0.08 μB. The net spin moment gives μ₀M = 0.11 T.", "The easiest direction comes out as [0 1 −0.38]. Spins along [210] cost 1.74 meV per magnetic atom more, and along [0 1 0.73], the hardest, 3.09. The barrier between the first two is K = 2.60 MJ/m³, to within about 0.77 from the k-points and their smearing. The order has less symmetry than the crystal, and these directions are for one of its domains.", "Orbital moments within atomic spheres, in second variation, with the spins along [0 1 −0.38] and then along [210], and positive where parallel to the atom's spin: Pt 0.071 and 0.079; Cr −0.100 and −0.044; O 0.009 and 0.008 μB.", "The remaining notes are on the crystal's structure and ground state.", "A distortion to a lower symmetry strains the crystal by up to 0.5% and shifts atoms by up to 0.02 Å, which is averaged out in the structure that is given."]}, "run_times": {"this_property": ["r²SCAN single point with force-theorem magnetic anisotropy, 2 runs (18 atoms, 245 k-points, spin-polarised): 78 s and 4.7 min (1,960-point k-mesh for the non-self-consistent bands) on 16 vCPUs (AMD EPYC).", "pymatgen, Ewald sums of magnetic dipoles: 1 s on 4 vCPUs (AMD EPYC).", "Together these used 97 vCPU-minutes."]}}